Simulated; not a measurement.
{"material": "amorphous SiO₂/largely crystalline HfO₂ with an oxide layer of 75% Ge and 25% B", "family": "dipole layers between amorphous silica and largely crystalline hafnia", "design": {"dopant": "Ge", "codopant": "B", "share": 25}, "added_cations_1e14_per_cm2": {"B": 1.81, "Ge": 5.44}, "method": "Learned potentials made this structure. NEP89 quenched the two films, and PET-MAD relaxed them, and then, with every mass set to 25 u, melted the middle of the stack at 5000 K, held it at 3200 K for 4.5 ps, cooled it to 1400 K in 9 ps and then to 100 K, and relaxed it. r²SCAN at 500 eV (PAW, Γ point, dipole correction) then relaxed it for up to 12 steps, towards 0.12 eV/Å. Atoms tagged 0 stayed where the potentials put them, and those tagged 2 moved as one body. The undoped stacks' and crystalline oxides' values were calculated beforehand in the DFT code, with the same PAW files. A threshold shift is the vacuum step of a blank, which is the same stack with a layer of HfO₂, less this stack's.", "check_against_measurements": "This method missed its check: for six elements, differences between mean shifts were 0.32 V off, where 0.25 was allowed and predicting no change gives 0.44. That supports a large change's direction, and not its size. The other quantities are unchecked. No measured shift was compared for B. No measured shift was compared for Ge.", "limits": "There is no silicon channel, gate metal or fixed charge, and the layer was put at the interface by hand. The potentials have no explicit long-range electrostatics. PET-MAD's energies favour large dipoles more than r²SCAN's do, so it probably exaggerates differences between layers. The slab's free faces can set its gap. The melt's height is fixed by an assumed volume for each oxide, which the added thickness mostly repeats.", "note": "This is one small glass. Its step scatters from glass to glass by 0.6 to 1.2 V, depending on the layer, so only the mean of many is a prediction. A state's shares are as the DFT code divides it among the atoms, and another division would give other shares.", "zero_of_the_shifts": "The blank only adds HfO₂ to HfO₂, which should shift nothing, yet its vacuum step lies 0.26 ± 0.05 V from that of the stack with no layer, for an unknown cause. So the zero of these shifts is unsure by about that much, and those from the blank were mostly more negative than the measured ones. This layer's mean shift is negative from the blank and positive from the stack with no layer, so the calculation doesn't show which way it moves a threshold.", "threshold_shift_of_all_cells_V": {"mean": -0.161, "standard_error": 0.087, "cells": 124, "mean_from_the_stack_with_no_layer": 0.099}, "r2SCAN": {"vacuum_step_hafnia_less_silica_eV": -1.939, "slab_gap_eV": 4.201, "highest_filled_state_shares": {"O": 0.94, "Si": 0.01, "Hf": 0.05, "B": 0.0, "Ge": 0.0}, "lowest_empty_state_shares": {"O": 0.57, "Si": 0.02, "Hf": 0.19, "B": 0.01, "Ge": 0.21}, "threshold_shift_V": 0.162, "largest_force_left_eV_per_angstrom": 0.223, "dopants": {"B": {"effective_coordination_number": 2.99, "oxygen_bond_angstrom": 1.373, "share_of_its_oxygens_on_Si": 0.33, "share_of_its_oxygens_on_Hf": 0.5}, "Ge": {"effective_coordination_number": 4.1, "oxygen_bond_angstrom": 1.768, "share_of_its_oxygens_on_Si": 0.29, "share_of_its_oxygens_on_Hf": 0.57}}, "Si_O_Si_bridges": 40, "oxygens_on_one_Si": 16, "O_O_bonds": 0}, "structure_from_the_learned_potentials": {"cell_angstrom": [10.5, 10.5, 30.0], "elements": "O O Si O Si Si Si O O O O Si O O O O O O O Si O Si O Si O Si Si O O Si O Si O O O O O Si O O Si O Si Si O O Si O O O O Si Si O O O Si O Si O O O O O O O O Si O Si Si O O O O O Hf O O Hf Hf Hf O O Hf O O O O O Hf O O Hf Hf Hf Hf O O O O O Hf O Hf O O O Hf O O O O O O O Hf Hf Hf Hf Hf O Hf Hf O O O O O O Hf O O Hf O O O Hf O O Hf O O O O O B Ge O O O Ge O O O O Ge O Ge O Ge O O O Ge B O", "tags": "10101110010010010110101010010010010000111011101000000100111001110110001011212111111121122221121212111121122121122222111111212111111121111221111111111111111111111111111", "positions_angstrom": [[3.624, 1.14, 10.241], [4.858, 1.587, 7.948], [4.888, 6.758, 9.848], [4.294, 5.002, 7.027], [0.663, 3.29, 11.552], [2.656, 1.108, 11.531], [1.243, 9.742, 13.273], [9.667, 4.363, 6.431], [8.791, 8.791, 8.575], [1.297, 1.858, 11.143], [9.619, 6.216, 8.095], [8.195, 3.984, 7.052], [4.027, 5.753, 10.786], [8.882, 0.385, 5.48], [7.023, 5.058, 6.696], [9.926, 3.51, 10.559], [2.601, 3.229, 6.215], [8.139, 0.961, 12.817], [7.515, 2.231, 10.691], [2.325, 1.642, 6.316], [0.408, 0.557, 13.678], [7.65, 1.052, 6.326], [7.633, 9.89, 20.114], [9.894, 7.629, 8.831], [4.498, 0.386, 14.601], [5.708, 5.776, 7.284], [1.197, 8.036, 6.555], [0.198, 8.629, 12.73], [0.794, 8.129, 8.153], [0.125, 5.529, 7.001], [5.551, 7.858, 10.838], [8.999, 10.402, 8.58], [2.305, 1.253, 7.919], [1.838, 6.937, 11.693], [0.942, 1.291, 5.573], [7.701, 0.554, 7.878], [5.988, 5.991, 8.871], [3.509, 1.893, 8.826], [7.189, 9.847, 10.978], [7.62, 7.315, 12.304], [2.755, 5.602, 11.785], [0.524, 9.231, 5.703], [6.657, 8.528, 11.799], [4.159, 1.904, 14.089], [4.095, 7.524, 14.854], [8.339, 3.732, 8.649], [10.459, 6.024, 16.999], [3.242, 3.494, 8.835], [4.696, 9.592, 7.392], [5.389, 7.23, 6.622], [7.774, 2.646, 6.273], [4.857, 0.524, 6.691], [4.173, 8.086, 7.3], [7.733, 4.882, 10.959], [3.883, 7.493, 8.793], [3.593, 0.827, 5.707], [8.352, 3.567, 10.228], [2.314, 10.131, 12.088], [0.266, 7.27, 11.854], [1.544, 5.079, 7.661], [6.196, 0.616, 5.792], [9.97, 6.034, 12.566], [1.82, 4.378, 11.32], [10.064, 7.474, 10.417], [0.556, 6.672, 5.934], [9.238, 0.454, 10.107], [3.205, 5.333, 13.304], [10.387, 0.167, 6.06], [2.803, 8.039, 6.439], [2.924, 4.26, 7.43], [8.017, 0.744, 11.164], [10.269, 0.291, 7.67], [5.098, 2.846, 21.205], [8.545, 1.08, 21.776], [6.158, 4.603, 22.696], [0.579, 1.401, 19.756], [1.883, 6.35, 23.673], [5.144, 6.22, 21.099], [2.308, 2.924, 17.819], [1.498, 6.387, 19.84], [6.658, 0.176, 14.406], [9.623, 1.883, 14.098], [5.928, 9.414, 15.966], [8.537, 8.156, 21.701], [9.568, 1.101, 23.451], [7.829, 2.68, 20.007], [3.265, 0.755, 19.741], [6.156, 1.103, 22.704], [8.354, 2.851, 23.798], [3.212, 8.101, 23.635], [7.046, 6.356, 22.078], [8.435, 0.959, 17.895], [9.099, 6.212, 17.918], [1.883, 9.847, 23.677], [4.089, 8.138, 21.734], [7.046, 2.852, 22.079], [1.846, 3.035, 19.734], [8.352, 6.345, 23.793], [7.487, 6.53, 20.107], [10.065, 6.703, 20.113], [3.119, 5.164, 16.158], [5.87, 1.08, 18.391], [9.57, 4.601, 23.438], [2.037, 9.327, 14.598], [6.891, 2.758, 17.93], [3.208, 1.099, 23.624], [0.131, 2.843, 22.735], [0.687, 0.01, 17.131], [7.046, 9.853, 22.081], [8.523, 4.646, 21.65], [2.655, 6.491, 21.765], [8.352, 9.847, 23.804], [0.13, 6.349, 22.738], [0.13, 9.847, 22.746], [6.156, 8.103, 22.705], [0.843, 4.596, 24.511], [4.117, 4.562, 21.752], [4.095, 1.1, 21.818], [4.795, 10.108, 18.988], [8.844, 4.842, 19.536], [5.768, 6.476, 18.975], [5.586, 5.148, 14.571], [9.568, 8.101, 23.447], [8.752, 8.151, 19.498], [3.21, 4.603, 23.623], [1.93, 8.323, 19.669], [7.402, 2.858, 15.823], [2.821, 9.822, 21.899], [10.276, 7.169, 15.832], [7.944, 7.485, 15.488], [3.686, 9.268, 15.606], [5.157, 9.962, 21.092], [0.843, 1.101, 24.52], [9.059, 0.927, 19.821], [5.449, 6.643, 16.961], [3.368, 9.71, 17.535], [3.063, 4.744, 19.947], [1.882, 2.848, 23.671], [0.842, 8.095, 24.518], [6.961, 8.104, 18.277], [1.542, 10.129, 18.926], [6.777, 4.639, 18.764], [0.371, 4.311, 19.849], [2.622, 2.777, 21.728], [10.107, 9.625, 19.479], [7.976, 4.397, 13.633], [9.848, 3.426, 16.765], [9.497, 0.157, 16.761], [9.089, 8.881, 17.034], [4.616, 8.071, 19.565], [10.447, 4.555, 16.281], [6.625, 3.796, 14.602], [0.058, 3.22, 13.042], [3.45, 1.943, 12.669], [6.216, 9.266, 13.186], [5.116, 3.384, 17.159], [8.264, 5.683, 12.415], [9.076, 3.476, 17.897], [6.602, 7.881, 16.548], [8.537, 0.247, 15.228], [3.472, 3.53, 16.709], [3.298, 2.678, 15.16], [10.038, 2.255, 16.039], [5.776, 2.308, 13.888], [3.97, 5.813, 14.797], [9.134, 7.865, 16.088], [1.279, 6.24, 17.872]]}, "structure_after_r2SCAN": {"cell_angstrom": [10.5, 10.5, 30.0], "elements": "O O Si O Si Si Si O O O O Si O O O O O O O Si O Si O Si O Si Si O O Si O Si O O O O O Si O O Si O Si Si O O Si O O O O Si Si O O O Si O Si O O O O O O O O Si O Si Si O O O O O Hf O O Hf Hf Hf O O Hf O O O O O Hf O O Hf Hf Hf Hf O O O O O Hf O Hf O O O Hf O O O O O O O Hf Hf Hf Hf Hf O Hf Hf O O O O O O Hf O O Hf O O O Hf O O Hf O O O O O B Ge O O O Ge O O O O Ge O Ge O Ge O O O Ge B O", "tags": "10101110010010010110101010010010010000111011101000000100111001110110001011212111111121122221121212111121122121122222111111212111111121111221111111111111111111111111111", "positions_angstrom": [[3.647, 1.089, 10.2], [4.858, 1.587, 7.948], [4.903, 6.771, 9.851], [4.294, 5.002, 7.027], [0.706, 3.246, 11.489], [2.624, 0.974, 11.436], [1.3, 9.661, 13.193], [9.667, 4.363, 6.431], [8.791, 8.791, 8.575], [1.312, 1.807, 11.06], [9.619, 6.216, 8.095], [8.195, 3.984, 7.052], [4.046, 5.747, 10.766], [8.882, 0.385, 5.48], [7.023, 5.058, 6.696], [9.957, 3.5, 10.516], [2.601, 3.229, 6.215], [8.24, 0.891, 12.787], [7.558, 2.183, 10.684], [2.325, 1.642, 6.316], [0.52, 0.5, 13.606], [7.65, 1.052, 6.326], [8.058, 9.798, 19.909], [9.894, 7.629, 8.831], [4.71, 0.392, 14.669], [5.708, 5.776, 7.284], [1.197, 8.036, 6.555], [0.218, 8.519, 12.803], [0.794, 8.129, 8.153], [0.125, 5.529, 7.001], [5.564, 7.852, 10.869], [8.999, 10.402, 8.58], [2.305, 1.253, 7.919], [1.804, 6.886, 11.578], [0.942, 1.291, 5.573], [7.701, 0.554, 7.878], [5.988, 5.991, 8.871], [3.509, 1.893, 8.826], [7.232, 9.797, 10.968], [7.6, 7.249, 12.356], [2.756, 5.591, 11.731], [0.524, 9.231, 5.703], [6.691, 8.503, 11.835], [4.291, 1.804, 13.954], [4.42, 7.508, 14.733], [8.339, 3.732, 8.649], [10.902, 5.956, 16.839], [3.242, 3.494, 8.835], [4.696, 9.592, 7.392], [5.389, 7.23, 6.622], [7.774, 2.646, 6.273], [4.857, 0.524, 6.691], [4.173, 8.086, 7.3], [7.734, 4.806, 11.027], [3.883, 7.493, 8.793], [3.593, 0.827, 5.707], [8.371, 3.54, 10.231], [2.236, 9.973, 11.877], [0.247, 7.217, 11.836], [1.544, 5.079, 7.661], [6.196, 0.616, 5.792], [9.973, 5.969, 12.53], [1.891, 4.308, 11.299], [10.024, 7.498, 10.422], [0.556, 6.672, 5.934], [9.282, 0.426, 10.102], [3.17, 5.42, 13.277], [10.387, 0.167, 6.06], [2.803, 8.039, 6.439], [2.924, 4.26, 7.43], [8.054, 0.695, 11.146], [10.269, 0.291, 7.67], [5.529, 2.77, 21.005], [8.958, 1.016, 21.571], [6.584, 4.523, 22.488], [1.038, 1.311, 19.563], [2.309, 6.269, 23.465], [5.567, 6.153, 20.913], [3.14, 2.794, 17.737], [1.92, 6.322, 19.665], [6.915, 0.234, 14.414], [9.714, 1.85, 14.052], [6.182, 9.384, 15.992], [8.949, 8.042, 21.494], [9.994, 1.02, 23.243], [8.308, 2.613, 19.763], [3.708, 0.653, 19.572], [6.582, 1.022, 22.495], [8.78, 2.77, 23.59], [3.638, 8.021, 23.426], [7.472, 6.275, 21.87], [8.875, 0.866, 17.738], [9.525, 6.087, 17.749], [2.309, 9.766, 23.468], [4.494, 8.062, 21.511], [7.472, 2.771, 21.87], [2.331, 2.937, 19.528], [8.778, 6.265, 23.585], [7.912, 6.36, 19.882], [10.489, 6.578, 19.938], [3.544, 5.158, 16.073], [6.205, 1.105, 18.167], [9.996, 4.521, 23.23], [2.266, 9.28, 14.436], [7.355, 2.617, 17.675], [3.634, 1.018, 23.416], [0.557, 2.762, 22.527], [1.074, -0.081, 16.984], [7.472, 9.772, 21.873], [8.956, 4.534, 21.446], [3.086, 6.398, 21.583], [8.777, 9.766, 23.596], [0.556, 6.268, 22.529], [0.556, 9.766, 22.538], [6.581, 8.022, 22.497], [1.269, 4.516, 24.303], [4.547, 4.49, 21.562], [4.531, 1.014, 21.615], [5.218, 10.015, 18.753], [9.27, 4.707, 19.331], [6.168, 6.355, 18.764], [5.726, 5.039, 14.153], [9.994, 8.021, 23.239], [9.178, 8.022, 19.275], [3.636, 4.522, 23.415], [2.37, 8.248, 19.63], [7.745, 2.325, 15.345], [3.25, 9.754, 21.711], [10.6, 7.009, 15.622], [8.282, 7.468, 15.346], [3.895, 9.215, 15.47], [5.589, 9.879, 20.867], [1.269, 1.021, 24.312], [9.515, 0.805, 19.646], [5.856, 6.51, 16.763], [3.672, 9.609, 17.433], [3.465, 4.689, 19.768], [2.308, 2.768, 23.463], [1.268, 8.015, 24.31], [7.369, 7.976, 18.102], [1.97, 10.022, 18.784], [7.0, 4.444, 18.523], [0.786, 4.166, 19.503], [3.049, 2.702, 21.518], [10.535, 9.512, 19.336], [8.099, 4.347, 13.744], [10.282, 3.357, 16.573], [9.879, -0.036, 16.6], [9.554, 8.692, 16.967], [5.025, 7.982, 19.341], [11.038, 4.443, 16.252], [6.67, 3.611, 14.583], [0.116, 3.174, 12.98], [3.425, 1.67, 12.651], [6.328, 9.309, 13.213], [5.756, 3.353, 16.331], [8.261, 5.617, 12.485], [9.338, 3.462, 17.565], [6.914, 7.83, 16.379], [8.854, -0.005, 15.145], [3.96, 3.514, 16.426], [3.452, 2.685, 14.973], [10.441, 2.191, 15.883], [5.852, 2.254, 13.65], [4.227, 5.804, 14.596], [9.491, 7.734, 15.942], [1.697, 6.342, 17.695]]}, "run_times": ["melt and quench of 2 cells with the learned potential PET-MAD, 64 runs (167 atoms): 2,628 to 5,734 s each on 4 vCPUs (AMD EPYC, Intel Xeon).", "r²SCAN relaxation, 127 runs (167 atoms): 89 to 947 s each on 16 vCPUs (AMD EPYC, Intel Xeon).", "HSE06 single point, 4 runs (167 atoms): 550 to 1,149 s each on 16 vCPUs (AMD EPYC, Intel Xeon)."]}